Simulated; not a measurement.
{"material": "amorphous Si₀.₆Y₀.₄O₁.₈ on monolayer MoSe₂", "family": "amorphous insulators on monolayer channels", "design": {"channel": "MoSe2", "host": "Si", "guest": "Y", "share": 0.4, "nitrogen": 0}, "what": "one periodic stack of amorphous Si₀.₆Y₀.₄O₁.₈ and monolayer MoSe₂, with two interfaces", "formula": "Mo12Y18H8O85Se24Si27", "method": "A stack is periodic, with one perfect trigonal prismatic sheet of 12 formula units between the two faces of a film of the insulator. The film was melted and quenched alone by the learned potential PET-MAD, with every mass set to 25 u, and four hydrogens on each face, which extra anions balance (two H₂O in an oxide). Restraints kept it within 21 Å, the anions apart, and each hydrogen on an anion near its face. That potential, with D3's dispersion, laid the sheet on the film and set the stack's height. Then r²SCAN+rVV10 relaxed its atoms for up to about eight steps at Γ, and r²SCAN at one other k-point lined up the sheet and the film's middle by the potentials at their atoms. The insulator's edges are medians over 6 cells of the glass alone, which PET-MAD quenched and r²SCAN relaxed. They are from PBE0 with 1/ε∞ of exact exchange, in one snapshot of PET-MAD's zero-point and 300 K vibrations. The sheet is cut from the 2H crystal, as r²SCAN+rVV10 relaxes that. Its edges are the free sheet's in HSE06, each moved as spin–orbit coupling moves r²SCAN's. The code is our DFT code, but for the crystal, the spin–orbit shifts and the glass's ε∞, which are VASP's.", "check_against_measurements": {"summary": "This method failed its check, against 20 barriers for holes by photoemission on MoS₂ and WS₂ of one or more layers. A change of insulator was 1.31 eV off (root mean square), where 0.5 was allowed and predicting no change gives 1.28. The values were 1.0 eV off, and the worst, one each of TiO₂ and ZnO, 2.5 eV. Three changes of channel on silica were 0.95 eV off, against 0.57. Six conduction edges by internal photoemission were from 0.4 eV too low to 1.4 eV too high. These figures are from before hydrogen was tethered to the anions in the melt. The channel's gap, which the barrier for electrons subtracts, is unchecked, as are the density, the permittivity and the bonds.", "properties": {}}, "caveats": ["The barriers rest on the dipoles of the film's faces, which the potential and the assumed amount of hydrogen set, and the standard errors leave that out. The potential feels no long-range field, and nothing keeps a film unpolarised. So a stack's barriers are for the film's middle, between faces whose own can differ by 2 eV. An insulator that is grown on a sheet may meet it quite differently, and its screening of the sheet's gap isn't included.", "A stack has a gap if r²SCAN gives it over 0.3 eV at its one k-point. The others are averaged in, and the mean is unsound if they are the majority.", "By our own rule, a cell is partly crystallised if its cations' strongest Bragg peak is over half a perfect crystal's. Glassy ones have 0.15 to 0.4 of it, and some lie between.", "The hybrid's gaps of these glasses can miss those of real films by about 2 eV either way. Silica's is 9.9 eV against a measured 8.9 (Afanas'ev and Stesmans, 2000).", "The quick quench leaves defects in some films, such as molecules of water, or silicon with under four anions."], "this_stack": {"electron_barrier_ev": 2.531, "hole_barrier_ev": 3.28, "r2scan_gap_at_one_k_point_ev": 1.984}, "mean_of_all_stacks": {"electron_barrier_ev": 2.46, "hole_barrier_ev": 3.351, "percent_with_a_gap": 100.0}, "partly_crystallised": false, "strongest_bragg_peak_of_the_cations": 0.199, "closest_pair_across_without_hydrogen": {"atoms": "Se–O", "angstrom": 2.93}, "hydrogens_on_no_anion": 0, "quench_ps": 13.8, "structure_from_learned_potential": {"lattice_angstrom": [[11.46, 0.0, 0.0], [-5.73, 9.924, 0.0], [0.0, 0.0, 25.343]], "sites_fractional": [["Mo", 0.1363, 0.6472, 0.0622], ["Se", 0.8041, 0.3144, 0.9954], ["Se", 0.8022, 0.3122, 0.1266], ["Mo", 0.3029, 0.9796, 0.0616], ["Se", 0.9704, 0.6472, 0.9966], ["Se", 0.9691, 0.6461, 0.1271], ["Mo", 0.1371, 0.1463, 0.0622], ["Se", 0.8033, 0.813, 0.9966], ["Se", 0.8033, 0.8144, 0.1272], ["Mo", 0.3038, 0.4805, 0.0628], ["Se", 0.9683, 0.1445, 0.9977], ["Se", 0.9702, 0.1476, 0.1266], ["Mo", 0.4669, 0.8111, 0.0606], ["Se", 0.1381, 0.482, 0.9975], ["Se", 0.1357, 0.4794, 0.1278], ["Mo", 0.4709, 0.3135, 0.0621], ["Se", 0.1362, 0.9799, 0.9964], ["Se", 0.1373, 0.9802, 0.1274], ["Mo", 0.6369, 0.6463, 0.0623], ["Se", 0.3047, 0.3147, 0.9982], ["Se", 0.3036, 0.313, 0.1278], ["Mo", 0.8026, 0.9795, 0.0617], ["Se", 0.4701, 0.6446, 0.9972], ["Se", 0.4701, 0.6481, 0.1276], ["Mo", 0.6354, 0.1484, 0.0605], ["Se", 0.3009, 0.8119, 0.9958], ["Se", 0.3036, 0.8134, 0.127], ["Mo", 0.8031, 0.4803, 0.0615], ["Se", 0.468, 0.1467, 0.9957], ["Se", 0.4701, 0.1463, 0.1268], ["Mo", 0.9703, 0.8133, 0.0621], ["Se", 0.6366, 0.4805, 0.9963], ["Se", 0.6369, 0.48, 0.1274], ["Mo", 0.97, 0.3137, 0.0616], ["Se", 0.6357, 0.9797, 0.9954], ["Se", 0.6316, 0.98, 0.1242], ["Si", 0.1008, 0.9997, 0.6363], ["Si", 0.1209, 0.6833, 0.7521], ["Y", 0.8946, 0.8144, 0.7116], ["O", 0.6841, 0.8443, 0.7628], ["Y", 0.9567, 0.184, 0.6297], ["O", 0.0228, 0.2877, 0.4606], ["Y", 0.7196, 0.1948, 0.7226], ["O", 0.9834, 0.0192, 0.6636], ["O", 0.6127, 0.7524, 0.2988], ["O", 0.6595, 0.7518, 0.4014], ["O", 0.8244, 0.6874, 0.4482], ["Si", 0.7624, 0.6577, 0.5097], ["Si", 0.4642, 0.4274, 0.624], ["Si", 0.4684, 0.4323, 0.3965], ["O", 0.934, 0.9971, 0.7762], ["O", 0.8233, 0.5141, 0.8564], ["O", 0.9911, 0.3427, 0.2655], ["O", 0.6715, 0.6147, 0.7618], ["O", 0.735, 0.0801, 0.6544], ["O", 0.8136, 0.3823, 0.6728], ["O", 0.756, 0.0209, 0.8434], ["O", 0.789, 0.8031, 0.847], ["O", 0.3691, 0.2773, 0.3767], ["Y", 0.6394, 0.1185, 0.8553], ["Y", 0.2222, 0.1771, 0.3124], ["O", 0.3702, 0.113, 0.2746], ["Y", 0.2038, 0.4468, 0.4128], ["O", 0.0331, 0.5619, 0.7948], ["O", 0.6071, 0.4409, 0.639], ["O", 0.7593, 0.0205, 0.5589], ["O", 0.8613, 0.5642, 0.6114], ["O", 0.6746, 0.0333, 0.4258], ["O", 0.0148, 0.2301, 0.8174], ["O", 0.1258, 0.3834, 0.6544], ["O", 0.6931, 0.4994, 0.5185], ["Y", 0.6761, 0.9003, 0.4876], ["O", 0.1011, 0.6853, 0.5825], ["O", 0.4462, 0.6228, 0.7908], ["Si", 0.3756, 0.7779, 0.4314], ["O", 0.2166, 0.3238, 0.2628], ["Si", 0.5804, 0.6835, 0.7544], ["O", 0.511, 0.0831, 0.3528], ["Si", 0.1245, 0.3682, 0.2951], ["Y", 0.6323, 0.487, 0.8343], ["O", 0.4322, 0.9381, 0.86], ["O", 0.1524, 0.1025, 0.585], ["Si", 0.0605, 0.8837, 0.3361], ["Si", 0.9056, 0.4509, 0.8297], ["Si", 0.79, 0.9245, 0.8114], ["O", 0.9046, 0.7463, 0.5405], ["Si", 0.5446, 0.7051, 0.3545], ["O", 0.2304, 0.4632, 0.8309], ["O", 0.2967, 0.1564, 0.4951], ["O", 0.6542, 0.708, 0.5168], ["O", 0.8571, 0.6874, 0.2538], ["O", 0.7345, 0.7459, 0.6554], ["Si", 0.3857, 0.9505, 0.8013], ["O", 0.448, 0.5398, 0.3584], ["O", 0.3902, 0.4501, 0.4488], ["O", 0.0227, 0.7354, 0.731], ["Si", 0.4708, 0.0443, 0.2893], ["O", 0.0967, 0.274, 0.3524], ["O", 0.3946, 0.1419, 0.5893], ["O", 0.9824, 0.3435, 0.5676], ["Si", 0.6388, 0.1374, 0.3957], ["O", 0.9012, 0.82, 0.3585], ["O", 0.5372, 0.0453, 0.7738], ["Y", 0.3555, 0.1935, 0.7183], ["O", 0.9854, 0.4056, 0.8732], ["O", 0.3662, 0.9111, 0.4336], ["O", 0.1231, 0.2952, 0.9108], ["Si", 0.0141, 0.1637, 0.7609], ["O", 0.5304, 0.1735, 0.676], ["O", 0.3751, 0.8868, 0.2819], ["Y", 0.2406, 0.7201, 0.3291], ["O", 0.1655, 0.6054, 0.7089], ["O", 0.1987, 0.4926, 0.5065], ["O", 0.8437, 0.038, 0.3256], ["O", 0.5934, 0.2119, 0.4388], ["O", 0.2297, 0.6512, 0.4153], ["O", 0.1698, 0.2309, 0.7428], ["O", 0.8008, 0.0146, 0.223], ["O", 0.4707, 0.5046, 0.8756], ["O", 0.6663, 0.2875, 0.5883], ["Y", 0.8209, 0.8773, 0.2766], ["O", 0.6183, 0.465, 0.4014], ["Si", 0.5874, 0.7136, 0.6431], ["O", 0.452, 0.321, 0.7899], ["O", 0.3748, 0.3739, 0.6762], ["O", 0.4932, 0.5783, 0.6063], ["Y", 0.3589, 0.0962, 0.4256], ["O", 0.9231, 0.1963, 0.7215], ["Si", 0.3022, 0.1837, 0.5557], ["O", 0.1737, 0.9971, 0.3743], ["Si", 0.3876, 0.5693, 0.8508], ["O", 0.0736, 0.755, 0.3216], ["O", 0.5656, 0.8268, 0.6152], ["O", 0.0555, 0.9705, 0.2858], ["Si", 0.8179, 0.8011, 0.4123], ["O", 0.2151, 0.0247, 0.6772], ["O", 0.7924, 0.3075, 0.8008], ["O", 0.5334, 0.0235, 0.5905], ["O", 0.1985, 0.5166, 0.3226], ["Si", 0.978, 0.7111, 0.5866], ["O", 0.4992, 0.6615, 0.6984], ["Y", 0.0425, 0.5126, 0.634], ["Si", 0.7345, 0.4181, 0.6275], ["O", 0.6018, 0.1194, 0.254], ["Y", 0.8009, 0.1697, 0.2782], ["O", 0.4545, 0.7739, 0.3742], ["O", 0.8658, 0.9418, 0.4435], ["O", 0.7804, 0.235, 0.3655], ["O", 0.0144, 0.835, 0.628], ["O", 0.4526, 0.7533, 0.4804], ["Y", 0.412, 0.5594, 0.5196], ["Si", 0.0874, 0.3515, 0.8582], ["O", 0.3769, 0.3497, 0.5703], ["Si", 0.0299, 0.3957, 0.5069], ["O", 0.3917, 0.687, 0.8866], ["Y", 0.7504, 0.4272, 0.4514], ["O", 0.2655, 0.8112, 0.7763], ["O", 0.9404, 0.4545, 0.4817], ["Si", 0.5311, 0.1549, 0.6122], ["O", 0.5448, 0.2487, 0.8653], ["Si", 0.6509, 0.9894, 0.605], ["Si", 0.404, 0.2057, 0.8358], ["Y", 0.2526, 0.4558, 0.7195], ["O", 0.3296, 0.0629, 0.8016], ["Y", 0.9013, 0.1328, 0.4003], ["O", 0.2935, 0.2058, 0.8767], ["H", 0.7333, 0.9823, 0.1958], ["H", 0.8599, 0.6516, 0.2197], ["H", 0.3293, 0.0733, 0.2411], ["H", 0.9319, 0.6912, 0.2745], ["H", 0.1448, 0.2258, 0.9021], ["H", 0.8182, 0.8264, 0.8831], ["H", 0.3982, 0.7715, 0.874], ["H", 0.3363, 0.2948, 0.8929]]}, "structure_after_r2scan": {"lattice_angstrom": [[11.46, 0.0, 0.0], [-5.73, 9.924, 0.0], [0.0, 0.0, 25.343]], "sites_fractional": [["Mo", 0.095, 0.5747, 0.0626], ["Se", 0.7619, 0.2401, 0.995], ["Se", 0.762, 0.2396, 0.1266], ["Mo", 0.2617, 0.9065, 0.0613], ["Se", 0.9289, 0.5741, 0.9962], ["Se", 0.927, 0.5737, 0.1275], ["Mo", 0.096, 0.0735, 0.061], ["Se", 0.7611, 0.7398, 0.9959], ["Se", 0.7617, 0.7428, 0.1269], ["Mo", 0.2621, 0.4067, 0.0631], ["Se", 0.9285, 0.0731, 0.9954], ["Se", 0.9308, 0.0743, 0.1262], ["Mo", 0.4263, 0.7388, 0.0608], ["Se", 0.0976, 0.4101, 0.9979], ["Se", 0.0942, 0.4064, 0.128], ["Mo", 0.4291, 0.2406, 0.0621], ["Se", 0.0949, 0.9061, 0.9955], ["Se", 0.0954, 0.907, 0.1269], ["Mo", 0.5944, 0.5736, 0.0619], ["Se", 0.2635, 0.2416, 0.9971], ["Se", 0.2614, 0.2386, 0.1282], ["Mo", 0.7623, 0.9082, 0.061], ["Se", 0.4266, 0.571, 0.9967], ["Se", 0.4284, 0.5746, 0.1279], ["Mo", 0.5945, 0.074, 0.061], ["Se", 0.2601, 0.7389, 0.9955], ["Se", 0.2623, 0.7411, 0.1275], ["Mo", 0.7616, 0.4071, 0.0614], ["Se", 0.4276, 0.0745, 0.9957], ["Se", 0.4285, 0.0728, 0.1272], ["Mo", 0.9281, 0.7406, 0.0616], ["Se", 0.5952, 0.4077, 0.9962], ["Se", 0.5958, 0.4074, 0.1276], ["Mo", 0.9293, 0.2403, 0.0611], ["Se", 0.5943, 0.9068, 0.9953], ["Se", 0.5929, 0.9058, 0.1249], ["Si", 0.112, 0.0153, 0.6369], ["Si", 0.1356, 0.698, 0.7529], ["Y", 0.9079, 0.8288, 0.7121], ["O", 0.6803, 0.8637, 0.77], ["Y", 0.9682, 0.1981, 0.6275], ["O", 0.0318, 0.3063, 0.4594], ["Y", 0.7326, 0.2122, 0.722], ["O", 0.9925, 0.032, 0.6636], ["O", 0.6227, 0.7698, 0.2999], ["O", 0.6671, 0.7697, 0.4024], ["O", 0.8345, 0.7081, 0.4482], ["Si", 0.7731, 0.6771, 0.5097], ["Si", 0.4783, 0.4463, 0.6239], ["Si", 0.4755, 0.4503, 0.3975], ["O", 0.9425, 0.0245, 0.7758], ["O", 0.8432, 0.5373, 0.8564], ["O", 0.9985, 0.356, 0.2647], ["O", 0.687, 0.6439, 0.7638], ["O", 0.7459, 0.0964, 0.6536], ["O", 0.8266, 0.3988, 0.6713], ["O", 0.7809, 0.063, 0.8417], ["O", 0.8089, 0.8393, 0.8497], ["O", 0.3734, 0.2954, 0.3782], ["Y", 0.6514, 0.1434, 0.8562], ["Y", 0.2304, 0.1959, 0.3116], ["O", 0.3869, 0.1464, 0.2751], ["Y", 0.2137, 0.4656, 0.4123], ["O", 0.0545, 0.5791, 0.7975], ["O", 0.6209, 0.4588, 0.6385], ["O", 0.7697, 0.0344, 0.5584], ["O", 0.8741, 0.5823, 0.611], ["O", 0.6818, 0.0501, 0.4247], ["O", 0.0637, 0.2981, 0.8035], ["O", 0.1412, 0.4001, 0.6515], ["O", 0.704, 0.5187, 0.5187], ["Y", 0.6841, 0.9179, 0.4865], ["O", 0.1131, 0.6998, 0.5815], ["O", 0.445, 0.6192, 0.7925], ["Si", 0.3827, 0.7954, 0.4313], ["O", 0.228, 0.3448, 0.2631], ["Si", 0.5854, 0.7021, 0.7584], ["O", 0.5161, 0.1006, 0.3533], ["Si", 0.133, 0.3866, 0.2949], ["Y", 0.6521, 0.5039, 0.8326], ["O", 0.4491, 0.9584, 0.8593], ["O", 0.1657, 0.1222, 0.5867], ["Si", 0.0669, 0.9025, 0.3349], ["Si", 0.921, 0.4687, 0.8301], ["Si", 0.8014, 0.9531, 0.8128], ["O", 0.9163, 0.7634, 0.5403], ["Si", 0.5526, 0.7229, 0.3553], ["O", 0.2527, 0.4913, 0.8605], ["O", 0.306, 0.1736, 0.4959], ["O", 0.6653, 0.7277, 0.5174], ["O", 0.8668, 0.7105, 0.252], ["O", 0.7453, 0.7656, 0.6575], ["Si", 0.3983, 0.9704, 0.8013], ["O", 0.4552, 0.5575, 0.359], ["O", 0.4005, 0.4714, 0.45], ["O", 0.0321, 0.7442, 0.7316], ["Si", 0.4762, 0.0663, 0.2896], ["O", 0.106, 0.2939, 0.3521], ["O", 0.4074, 0.1618, 0.5901], ["O", 0.9905, 0.3584, 0.5669], ["Si", 0.6452, 0.1543, 0.3953], ["O", 0.9082, 0.8402, 0.3577], ["O", 0.5476, 0.0693, 0.7732], ["Y", 0.3707, 0.2079, 0.7166], ["O", 0.9868, 0.4107, 0.8743], ["O", 0.3733, 0.9285, 0.4338], ["O", 0.0796, 0.2523, 0.9042], ["Si", 0.0306, 0.1876, 0.7565], ["O", 0.5459, 0.1903, 0.6745], ["O", 0.3785, 0.9091, 0.283], ["Y", 0.2464, 0.7392, 0.3289], ["O", 0.1778, 0.6182, 0.7096], ["O", 0.207, 0.5098, 0.5065], ["O", 0.8569, 0.0613, 0.3233], ["O", 0.6007, 0.2284, 0.4391], ["O", 0.2371, 0.6689, 0.4151], ["O", 0.1819, 0.2367, 0.7363], ["O", 0.7689, 0.0138, 0.2234], ["O", 0.5007, 0.5256, 0.8778], ["O", 0.6792, 0.3058, 0.5865], ["Y", 0.8266, 0.8969, 0.2745], ["O", 0.6253, 0.4819, 0.402], ["Si", 0.5973, 0.7318, 0.6456], ["O", 0.4697, 0.338, 0.7871], ["O", 0.3897, 0.3907, 0.6762], ["O", 0.5056, 0.5973, 0.608], ["Y", 0.3655, 0.113, 0.4255], ["O", 0.938, 0.2173, 0.7169], ["Si", 0.3145, 0.2031, 0.5565], ["O", 0.1832, 0.0145, 0.3726], ["Si", 0.4155, 0.5933, 0.8578], ["O", 0.0788, 0.7729, 0.3206], ["O", 0.5743, 0.8435, 0.6167], ["O", 0.0608, 0.9908, 0.2854], ["Si", 0.8266, 0.8204, 0.4121], ["O", 0.2246, 0.0368, 0.6781], ["O", 0.803, 0.3318, 0.7989], ["O", 0.5461, 0.0413, 0.5883], ["O", 0.2035, 0.5354, 0.3221], ["Si", 0.9911, 0.7278, 0.5857], ["O", 0.5093, 0.6818, 0.7011], ["Y", 0.0542, 0.5283, 0.634], ["Si", 0.7479, 0.4356, 0.6262], ["O", 0.6062, 0.1397, 0.2538], ["Y", 0.8054, 0.1878, 0.2767], ["O", 0.4628, 0.7924, 0.3743], ["O", 0.8746, 0.9618, 0.4427], ["O", 0.7862, 0.2518, 0.3645], ["O", 0.0273, 0.8507, 0.6276], ["O", 0.4608, 0.7707, 0.4799], ["Y", 0.4206, 0.5797, 0.5207], ["Si", 0.0977, 0.3659, 0.8615], ["O", 0.3903, 0.3693, 0.5703], ["Si", 0.0384, 0.4126, 0.5064], ["O", 0.4636, 0.7366, 0.8854], ["Y", 0.7576, 0.4426, 0.4517], ["O", 0.2793, 0.8305, 0.7756], ["O", 0.9479, 0.471, 0.4817], ["Si", 0.5451, 0.1728, 0.6107], ["O", 0.5542, 0.2689, 0.8661], ["Si", 0.6618, 0.0053, 0.6045], ["Si", 0.416, 0.2272, 0.8351], ["Y", 0.2596, 0.4636, 0.7184], ["O", 0.3387, 0.0802, 0.8037], ["Y", 0.9093, 0.1521, 0.3988], ["O", 0.3078, 0.2413, 0.8728], ["H", 0.6765, 0.972, 0.2113], ["H", 0.8461, 0.6493, 0.2228], ["H", 0.4025, 0.1687, 0.2378], ["H", 0.9389, 0.7087, 0.2723], ["H", 0.1436, 0.2212, 0.8978], ["H", 0.8351, 0.8622, 0.886], ["H", 0.4429, 0.8068, 0.8745], ["H", 0.3562, 0.3333, 0.8868]]}, "definitions": "The barrier for holes is the channel's valence edge less the insulator's, and that for electrons is the insulator's conduction edge less the channel's. By our own rule, the glass's valence edge passes over one filled level for every 20 anions, which in oxides usually puts it 0.2 to 0.7 eV under the highest, and with nitrogen can put it further. Its conduction edge passes over up to as many empty levels that are spread over fewer than ten atoms.", "run_times": ["r²SCAN and HSE06 on the channel in our DFT code, 2 runs (3 to 12 atoms): 10 to 58 s each on 16 vCPUs (AMD EPYC).", "melt, quench and vibrations of the glass with PET-MAD, 6 runs (112 atoms): 1,840 to 2,457 s each on 4 vCPUs (AMD EPYC).", "r²SCAN relaxation of the glass in our DFT code, 6 runs (112 atoms): 93 to 392 s each on 16 vCPUs (AMD EPYC, Intel Xeon).", "levels of the glass in our DFT code, once with HSE06 and twice with dielectric-dependent PBE0, 6 runs (112 atoms): 180 to 493 s each on 16 vCPUs (AMD EPYC, Intel Xeon).", "melt and quench of the film with PET-MAD, 16 runs (138 atoms): 1,823 to 3,095 s each on 4 vCPUs (AMD EPYC).", "relaxation of the sheet on the film with PET-MAD and D3, 16 runs (174 atoms): 323 to 817 s each on 4 vCPUs (AMD EPYC, Intel Xeon).", "r²SCAN+rVV10 relaxation of the stack in our DFT code, 16 runs (174 atoms): 88 to 236 s each on 16 vCPUs (AMD EPYC, Intel Xeon)."]}